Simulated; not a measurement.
{"formula": "Ba2Pd3AgIn4", "space_group": "P-4m2", "property": "surface energy and work function", "of": {"face": "(1 1 2)", "termination": "PdIn, with Ba2PdAgIn2 at 0.74 Å beneath it as cut"}, "method": {"name": "r²SCAN on a slab", "program": "dft", "known_error": "In our r²SCAN tests, work functions were 0.2 eV too low on average and up to 0.7 (37 faces of 16 crystals), and five elements' mean surface energies within 21% of measurement; compounds' are untested."}, "notes": ["The surface stress is rough: in our test on one face of a metal, it went from 0.8 to 1.9 N/m with the mesh and the thickness.", "The cut breaks 11.5 Ba–In (3.66 to 3.82 Å), 8.0 Ba–Pd (3.53 to 3.98 Å), 6.9 Pd–In (2.76 to 2.77 Å), 2.3 Ag–In (2.77 Å) and 2.3 Ba–Ag (3.53 Å) bonds per nm², for the two new faces together.", "The slab is bare and stoichiometric. A learned potential (PET-OMat) chose its cut and starting positions, from which r²SCAN relaxed it, with its middle held. A reconstruction may have been missed, and no other thickness was tried."], "structure": {"cell": {"a": 4.899, "c": 10.514}, "sites": [["Ba", "2g", 0, 0.5, 0.2414], ["Pd", "1a", 0, 0, 0], ["Pd", "2g", 0, 0.5, 0.6203], ["Ag", "1b", 0.5, 0.5, 0], ["In", "1c", 0.5, 0.5, 0.5], ["In", "1d", 0, 0, 0.5], ["In", "2g", 0, 0.5, 0.8777]], "relaxed_in": "r²SCAN", "starting_structure": "a calculated one from the Alexandria database", "slab": {"atoms": 40, "thickness_A": 11.6, "surface_cell": {"a": 6.93, "b": 12.59, "gamma": 90.0}}}, "values": {"surface_energy_J_per_m2": 0.73, "work_function_eV": 3.37, "tensile_surface_stress_averaged_over_directions_N_per_m": 0.5, "outer_atoms_move_out_from_slab_middle_A": {"In": -0.06, "Pd": -0.61}}, "ground_state": {"method": "r²SCAN", "program": "dft", "energy_above_hull_meV_per_atom": 28, "magnetic_order": "none"}, "run_times": {"this_property": ["The learned potential PET-OMat, first guess at the structure, which DFT may not use (10 atoms): 9 s on 4 vCPUs (AMD EPYC).", "The learned potential PET-OMat, screening and relaxations of candidate slabs, 3 runs (at most 112 atoms): from 33 s (1 face) to 5.8 min (12 faces) on 16 vCPUs (AMD EPYC), summing to 6.9 min.", "r²SCAN relaxation in a fixed cell, 4 runs (cell with vacuum): from 18 s (10 atoms, 64 k-points, 4 steps) to 3.6 min (40 atoms, 18 k-points, 4 steps) on 16 vCPUs (Intel Xeon), summing to 6.4 min.", "r²SCAN single point, 7 runs: from 34 s (10 atoms, 1,008 k-points) to 3.0 min (30 atoms, 72 k-points, cell with vacuum) on 16 vCPUs, summing to 9.1 min.", "r²SCAN single point (10 atoms, 144 k-points, cell with vacuum): 76 s on 4 vCPUs (Intel Xeon).", "Together these used 6.1 vCPU-hours.", "These runs were for 4 cuts of its faces together."]}}